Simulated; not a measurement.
{"material": "amorphous SiO₂/largely crystalline HfO₂ with an oxide layer of Li, at 3.6×10¹⁴ cations/cm²", "family": "thinner and thicker dipole layers between amorphous silica and largely crystalline hafnia", "design": {"dopant": "Li", "codopant": null, "share": 50, "cations": 4}, "added_cations_1e14_per_cm2": {"Li": 3.63}, "method": "Learned potentials made this structure. NEP89 quenched the two films, and PET-MAD relaxed them, and then, with every mass set to 25 u, melted the middle of the stack at 5000 K, held it at 3200 K for 4.5 ps, cooled it to 1400 K in 9 ps and then to 100 K, and relaxed it. r²SCAN at 500 eV (PAW, Γ point, dipole correction) then relaxed it for up to 12 steps, towards 0.12 eV/Å. Atoms tagged 0 stayed where the potentials put them, and those tagged 2 moved as one body. The undoped stacks' and crystalline oxides' values were calculated beforehand in the DFT code, with the same PAW files. A threshold shift is the vacuum step of a blank, which is the same stack with a layer of HfO₂, less this stack's. The blank's layer has as many cations as this one. What HSE06 adds to the blank is taken from a blank with eight. No cell was tested for whether bonds still join the silica to the hafnia.", "check_against_measurements": "At this dose the method failed its check. With La, Al and Y, mean shifts from the blank were 0.165 V off, where predicting no shift gives 0.166, though the three came out in the measured order. From the stack with no layer, which wasn't the check's zero, they were 0.05 V off. The measured values were interpolated or scaled from other doses, and the other elements and quantities are unchecked at this one. No measured shift was compared for Li.", "limits": "There is no silicon channel, gate metal or fixed charge, and the layer was put at the interface by hand. The potentials have no explicit long-range electrostatics. PET-MAD's energies favour large dipoles more than r²SCAN's do, so it probably exaggerates differences between layers. The slab's free faces can set its gap. The melt's height is fixed by an assumed volume for each oxide, which the added thickness mostly repeats.", "note": "This is one small glass. Its step scatters from glass to glass by 0.6 to 1.2 V, depending on the layer, so only the mean of many is a prediction. A state's shares are as the DFT code divides it among the atoms, and another division would give other shares.", "zero_of_the_shifts": "The blank only adds HfO₂ to HfO₂, which should shift nothing, yet its vacuum step lies 0.21 ± 0.05 V from that of the stack with no layer, for an unknown cause. So the zero of these shifts is unsure by about that much, and those from the blank were mostly more negative than the measured ones.", "threshold_shift_of_all_cells_V": {"mean": -0.721, "standard_error": 0.085, "cells": 127, "mean_from_the_stack_with_no_layer": -0.509}, "r2SCAN": {"vacuum_step_hafnia_less_silica_eV": -0.245, "slab_gap_eV": 4.406, "highest_filled_state_shares": {"O": 0.95, "Si": 0.0, "Hf": 0.05, "Li": 0.0}, "lowest_empty_state_shares": {"O": 0.53, "Si": 0.12, "Hf": 0.32, "Li": 0.03}, "threshold_shift_V": -0.516, "largest_force_left_eV_per_angstrom": 0.164, "dopants": {"Li": {"effective_coordination_number": 2.63, "oxygen_bond_angstrom": 1.931, "share_of_its_oxygens_on_Si": 0.8, "share_of_its_oxygens_on_Hf": 0.6}}, "Si_O_Si_bridges": 43, "oxygens_on_one_Si": 10, "O_O_bonds": 0}, "structure_from_the_learned_potentials": {"cell_angstrom": [10.5, 10.5, 27.0], "elements": "O Si O O O Si Si Si Si O O Si O O Si O O Si O O O Si O O O O O Si Si Si O O O O O Si O Si O Si O O O Si Si O O O Si Si O O Si O Si O O O O O O Si O O Si O O O O O O Si Hf O O Hf O Hf O Hf O O Hf O Hf O O O O O Hf Hf Hf O O Hf O O O Hf O Hf O Hf O O O O Hf Hf Hf Hf O Hf O O O Hf O O O O O Hf O Hf O O O O Hf O O O O Hf O O O O O Hf O O O Li Li O Li Li", "tags": "000101101000011110101101111000110100010111000001100111101000011001010111222211211122221111112221221122221111221112222112212122111112211121222211111111", "positions_angstrom": [[9.705, 2.914, 5.425], [5.353, 4.503, 6.836], [2.316, 9.972, 5.95], [6.078, 3.74, 10.736], [0.91, 6.389, 7.766], [9.972, 5.941, 12.21], [6.105, 0.073, 11.497], [0.956, 6.766, 6.166], [2.208, 7.273, 11.749], [6.154, 0.969, 8.031], [7.594, 1.298, 5.863], [10.492, 2.656, 8.576], [0.578, 3.699, 7.48], [9.12, 6.27, 10.793], [4.924, 2.664, 11.117], [1.851, 7.398, 10.159], [1.932, 10.395, 10.657], [9.18, 1.547, 6.202], [5.196, 10.087, 10.227], [6.654, 5.392, 6.457], [1.432, 2.268, 11.605], [1.928, 0.74, 12.102], [1.204, 1.643, 8.953], [0.78, 0.295, 13.142], [7.504, 0.449, 10.798], [5.668, 1.551, 12.052], [9.159, 5.974, 13.601], [7.882, 5.614, 7.462], [3.874, 9.891, 6.486], [2.011, 6.292, 8.951], [0.316, 3.872, 15.773], [6.554, 6.279, 10.21], [5.508, 2.968, 6.319], [3.355, 6.041, 11.906], [10.183, 0.298, 5.852], [0.75, 9.684, 6.415], [4.953, 0.424, 5.784], [8.015, 7.01, 9.82], [9.308, 1.839, 7.8], [4.084, 5.829, 13.433], [9.923, 10.457, 9.988], [3.83, 3.23, 12.1], [0.666, 5.363, 5.343], [6.073, 1.426, 6.466], [3.725, 6.947, 6.649], [9.153, 5.271, 6.618], [5.13, 4.514, 8.457], [2.149, 4.815, 9.563], [10.442, 2.939, 11.51], [10.303, 4.247, 6.159], [4.221, 5.457, 6.191], [9.943, 3.186, 9.979], [0.916, 0.077, 9.403], [9.097, 9.748, 12.387], [6.315, 4.768, 9.56], [3.804, 10.355, 8.051], [9.434, 1.959, 12.282], [2.442, 7.147, 5.713], [4.506, 8.368, 6.412], [0.769, 9.697, 8.049], [0.193, 8.203, 5.95], [8.704, 9.887, 10.841], [8.028, 8.525, 10.28], [7.91, 7.113, 8.113], [4.909, 0.551, 9.0], [0.748, 6.902, 12.368], [7.689, 4.542, 8.683], [4.347, 1.968, 9.716], [3.37, 6.848, 8.245], [3.294, 0.692, 12.952], [0.102, 4.428, 12.101], [9.69, 0.576, 13.151], [0.5, 6.598, 21.218], [0.491, 2.596, 19.65], [0.499, 5.121, 19.834], [3.997, 1.344, 21.23], [0.05, 9.022, 15.792], [2.192, 4.947, 15.956], [2.249, 5.447, 21.65], [4.479, 2.463, 14.106], [5.908, 6.721, 16.946], [5.94, 9.368, 12.527], [5.747, 4.007, 20.124], [5.749, 0.196, 21.657], [0.496, 1.341, 21.23], [7.495, 10.374, 19.836], [0.046, 1.024, 17.078], [2.236, 3.621, 17.877], [2.251, 8.633, 17.898], [3.133, 3.023, 15.472], [9.44, 5.4, 15.517], [5.78, 0.103, 16.374], [7.498, 6.597, 21.221], [3.994, 7.845, 19.643], [0.497, 10.376, 19.829], [0.376, 2.799, 17.524], [2.246, 2.638, 21.605], [7.493, 2.597, 19.645], [5.165, 0.515, 14.506], [9.161, 10.335, 16.267], [5.75, 7.887, 21.598], [7.497, 1.346, 21.229], [3.998, 10.372, 19.842], [2.247, 4.005, 20.129], [9.181, 3.715, 17.994], [7.777, 4.359, 15.774], [4.253, 0.86, 17.408], [4.315, 8.931, 15.732], [5.747, 9.259, 20.126], [9.246, 9.262, 20.115], [4.264, 9.24, 13.744], [4.103, 2.74, 17.384], [8.989, 0.787, 14.539], [3.998, 6.592, 21.225], [2.241, 7.89, 21.596], [9.24, 2.641, 21.606], [7.493, 7.847, 19.636], [0.413, 7.959, 17.352], [3.407, 5.971, 17.054], [9.248, 5.452, 21.648], [3.997, 5.121, 19.835], [5.715, 9.136, 18.024], [9.248, 7.892, 21.586], [4.119, 7.776, 17.417], [3.994, 2.593, 19.645], [2.246, 9.258, 20.121], [5.026, 4.573, 13.909], [5.639, 2.56, 15.878], [8.937, 6.703, 16.94], [7.52, 1.105, 17.01], [7.387, 7.847, 17.489], [9.249, 0.197, 21.646], [5.748, 5.446, 21.649], [9.227, 9.084, 18.036], [0.765, 6.315, 16.242], [7.346, 3.069, 17.233], [2.243, 0.195, 21.649], [4.939, 7.2, 13.599], [7.497, 5.124, 19.833], [0.5, 7.846, 19.632], [5.744, 2.638, 21.6], [9.246, 4.009, 20.129], [5.695, 3.83, 18.047], [2.808, 8.538, 12.527], [2.706, 5.704, 14.26], [2.747, 3.153, 9.055], [6.056, 5.344, 15.529], [7.375, 9.211, 16.004], [5.961, 7.5, 12.028], [2.436, 4.388, 11.416]]}, "structure_after_r2SCAN": {"cell_angstrom": [10.5, 10.5, 27.0], "elements": "O Si O O O Si Si Si Si O O Si O O Si O O Si O O O Si O O O O O Si Si Si O O O O O Si O Si O Si O O O Si Si O O O Si Si O O Si O Si O O O O O O Si O O Si O O O O O O Si Hf O O Hf O Hf O Hf O O Hf O Hf O O O O O Hf Hf Hf O O Hf O O O Hf O Hf O Hf O O O O Hf Hf Hf Hf O Hf O O O Hf O O O O O Hf O Hf O O O O Hf O O O O Hf O O O O O Hf O O O Li Li O Li Li", "tags": "000101101000011110101101111000110100010111000001100111101000011001010111222211211122221111112221221122221111221112222112212122111112211121222211111111", "positions_angstrom": [[9.705, 2.914, 5.425], [5.353, 4.503, 6.836], [2.316, 9.972, 5.95], [6.073, 3.713, 10.734], [0.91, 6.389, 7.766], [9.649, 6.028, 12.215], [5.989, 0.082, 11.555], [0.956, 6.766, 6.166], [1.964, 7.264, 11.781], [6.154, 0.969, 8.031], [7.594, 1.298, 5.863], [10.492, 2.656, 8.576], [0.578, 3.699, 7.48], [8.944, 6.395, 10.768], [4.874, 2.676, 11.089], [1.72, 7.358, 10.168], [1.642, 10.438, 10.756], [9.18, 1.547, 6.202], [5.112, 10.096, 10.259], [6.654, 5.392, 6.457], [1.202, 2.397, 11.685], [1.636, 0.849, 12.149], [1.204, 1.643, 8.953], [0.515, 0.433, 13.241], [7.366, 0.517, 10.829], [5.507, 1.554, 12.084], [8.683, 6.19, 13.52], [7.882, 5.614, 7.462], [3.874, 9.891, 6.486], [2.011, 6.292, 8.951], [-0.222, 3.929, 15.667], [6.434, 6.286, 10.111], [5.508, 2.968, 6.319], [3.074, 6.039, 12.023], [10.183, 0.298, 5.852], [0.75, 9.684, 6.415], [4.953, 0.424, 5.784], [7.835, 7.088, 9.789], [9.308, 1.839, 7.8], [3.857, 5.935, 13.508], [9.73, 10.525, 9.819], [3.714, 3.266, 11.974], [0.666, 5.363, 5.343], [6.073, 1.426, 6.466], [3.725, 6.947, 6.649], [9.153, 5.271, 6.618], [5.13, 4.514, 8.457], [2.16, 4.806, 9.524], [10.194, 3.01, 11.517], [10.303, 4.247, 6.159], [4.221, 5.457, 6.191], [9.902, 3.247, 9.938], [0.785, 0.1, 9.396], [9.035, 9.719, 12.234], [6.309, 4.757, 9.557], [3.804, 10.355, 8.051], [9.193, 1.947, 12.179], [2.442, 7.147, 5.713], [4.506, 8.368, 6.412], [0.769, 9.697, 8.049], [0.193, 8.203, 5.95], [8.55, 9.946, 10.72], [7.823, 8.635, 10.15], [7.91, 7.113, 8.113], [4.909, 0.551, 9.0], [0.499, 6.882, 12.387], [7.689, 4.542, 8.683], [4.343, 1.979, 9.668], [3.37, 6.848, 8.245], [3.023, 0.81, 12.933], [-0.381, 4.462, 12.194], [9.416, 0.583, 13.08], [-0.127, 6.644, 21.107], [-0.135, 2.642, 19.539], [-0.127, 5.167, 19.724], [3.371, 1.39, 21.12], [-0.544, 9.04, 15.671], [1.664, 5.046, 15.899], [1.622, 5.494, 21.54], [4.097, 2.506, 14.04], [5.25, 6.752, 16.888], [5.856, 9.431, 12.637], [5.12, 4.053, 20.013], [5.123, 0.242, 21.546], [-0.131, 1.387, 21.119], [6.869, 10.421, 19.725], [-0.589, 1.091, 16.918], [1.641, 3.655, 17.742], [1.619, 8.742, 17.785], [2.682, 3.161, 15.33], [8.882, 5.418, 15.42], [5.22, 0.153, 16.348], [6.871, 6.643, 21.11], [3.368, 7.891, 19.532], [-0.129, 10.422, 19.718], [-0.22, 2.844, 17.413], [1.62, 2.684, 21.494], [6.866, 2.643, 19.534], [4.817, 0.544, 14.457], [8.566, 10.35, 16.132], [5.123, 7.933, 21.487], [6.87, 1.392, 21.118], [3.372, 10.418, 19.731], [1.621, 4.052, 20.018], [8.599, 3.771, 17.894], [7.234, 4.354, 15.707], [3.628, 0.898, 17.292], [3.766, 8.99, 15.638], [5.121, 9.305, 20.015], [8.62, 9.308, 20.004], [4.012, 9.263, 13.689], [3.51, 2.776, 17.292], [8.494, 0.722, 14.343], [3.372, 6.638, 21.115], [1.615, 7.936, 21.485], [8.613, 2.688, 21.496], [6.867, 7.893, 19.525], [-0.187, 7.99, 17.234], [2.641, 6.082, 17.19], [8.622, 5.498, 21.538], [3.37, 5.167, 19.724], [5.125, 9.173, 17.924], [8.621, 7.938, 21.475], [3.475, 7.855, 17.34], [3.368, 2.639, 19.534], [1.62, 9.304, 20.01], [4.688, 4.601, 13.928], [5.128, 2.546, 15.864], [8.326, 6.712, 16.825], [6.979, 1.104, 16.943], [6.772, 7.855, 17.385], [8.622, 0.244, 21.535], [5.121, 5.492, 21.538], [8.608, 9.113, 17.904], [0.174, 6.38, 16.059], [6.77, 3.073, 17.188], [1.616, 0.241, 21.538], [4.786, 7.265, 13.649], [6.87, 5.17, 19.722], [-0.127, 7.892, 19.521], [5.118, 2.684, 21.489], [8.619, 4.055, 20.019], [5.102, 3.894, 17.931], [2.54, 8.562, 12.522], [2.547, 5.976, 14.45], [2.789, 3.166, 8.995], [5.506, 5.274, 15.646], [6.779, 9.188, 15.855], [6.581, 7.783, 13.3], [2.397, 4.392, 11.332]]}, "run_times": ["melt and quench of 2 cells with the learned potential PET-MAD, 64 runs (150 atoms): 2,123 to 4,184 s each on 4 vCPUs (AMD EPYC, Intel Xeon).", "r²SCAN relaxation, 127 runs (150 atoms): 63 to 584 s each on 16 vCPUs (AMD EPYC, Intel Xeon).", "HSE06 single point, 4 runs (150 atoms): 293 to 664 s each on 16 vCPUs (AMD EPYC)."]}